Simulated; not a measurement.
{"material": "amorphous InGaZnO₄", "defect": "interstitial H", "method": "These results are calculated by density functional theory, in the hybrid HSE06 unless a key names another functional. The film is modelled by 6 periodic cells, with no surface, which were chosen from 8 for a low energy and a wide gap. First the learned potential PET-MAD-S 1.6 quenched them from the melt at about 60 K/ps, with springs to keep hot anions from pairing. r²SCAN then aged each by keeping whichever of over 100 local disturbances lowered it, and r²SCAN+rVV10 relaxed it to zero stress. Plain r²SCAN then relaxed its atoms once more. Each site is a random hollow of a cell. The film only relaxes about the defect, and isn't melted or annealed with it, so an impurity that was there during growth may be bonded otherwise. The search can move the defect by a bond or more, and to another place at each charge. Our plane-wave PAW DFT code relaxed each charge at fixed volume and spin, first in r²SCAN (500 eV) from distorted starts and from the neighbouring charges' structures, and then in HSE06 (450 eV) from the best of those, at the k-point (¼, ¼, ¼), with Γ too for the band edges. Spin–orbit coupling and zero-point motion are left out. Charged cells have Kumagai and Oba's correction, and vertical levels that of Gake et al., both in our own code, with the film's dielectric constants from perturbation theory in r²SCAN, at Γ in one to three of its cells.", "known_error": "In our tests, mostly on vacancies, H and main-group guests in oxides and nitrides, a site's thermodynamic level in HSE06 moved by 0.05 eV in VASP at the same structures (root mean square), by 0.2 in a cell four times as large, and by 0.2 with 60% more starts, which moved a mean of six sites by 0.1. Most hardly moved, and a few by 1 eV or more. Those starts moved HSE06's vertical levels by 0.4 eV, and formation energies in both HSE06 and r²SCAN by 0.2, apart from two sites in Si₃N₄. Where we compared them, HSE06's gaps of such cells lay from about 1.5 eV under measured ones (SiO₂ and AlN) to about 1 over (Nb₂O₅), so whether a level near an edge is in a real film's gap isn't settled.", "check_against_measurements": "In HSE06, eleven vertical levels in amorphous oxides were 0.9 eV from measured absorption, photoemission and detrapping energies (root mean square), which misses our bar of 0.6, though an absorption also has the attraction that these leave out. The error in a change was 1.2 eV, against 2.1 for predicting none. HSE06's thermodynamic levels in two silicate glasses failed against redox potentials in melts: under 80% of pairs were in order, and changes were worse than predicting none. A melt compensates each charge and these cells don't, and the errors follow the defect's charge, by about 1 eV for each unit.", "definitions": "A level is the Fermi level at which two relaxed charges are equal in energy, whatever barrier lies between them. A vertical level keeps the atoms of its first charge, and has no attraction between electron and hole. Each method's edges are its own highest filled and lowest empty levels of the same cell with nothing added. They can be tail states, and they and the film's own traps can lie on the miscoordinated atoms that a fast quench leaves. U is the level at which a charge gains an electron less that at which it loses one. It is given only at sites where every carrier is on or beside the defect, so its mean needn't be the difference of the mean levels. A carrier counts as spread if under about half of it lies in a sphere of 15 atoms' volume. So small a cell can't hold a shallow, hydrogen-like state. A state with no unpaired electron is spin-restricted. Each method has its own state of each charge, which is the lowest that it found, except that one with a spread carrier has to be 0.7 eV lower to count, and one with a carrier trapped elsewhere 0.5 eV. Charges that weren't tried can be lower, as the film itself can trap further carriers. A bond is any contact within 0.45 Å of the covalent radii's sum that no third atom bridges at over 80°. Formation energies have the Fermi level at the method's own valence edge, and exchange atoms with H₂ molecules. They leave out what the glass itself gained, where undoing the defect shows a gain. An atom's spin or share is that in its Voronoi cell.", "charges_tried": ["+1", "0", "−1"], "site": "2 of 12", "place_angstrom": [10.37, 3.71, 8.06], "the_host_cells_atoms_by_number_of_bonds_in_r2scan": {"Ga": {"4": 6, "5": 8, "6": 1}, "In": {"5": 10, "6": 5}, "O": {"3": 24, "4": 36}, "Zn": {"4": 9, "5": 6}}, "structure_before_relaxing_made_from_the_r2scan_host": {"lattice_angstrom": [[10.762, 0.066, 0.097], [0.063, 10.805, 0.177], [0.095, 0.18, 10.939]], "positions_angstrom": {"Ga1": [2.59, 1.94, 9.95], "Ga2": [9.46, 5.18, 1.3], "Ga3": [8.39, 5.13, 3.94], "Ga4": [1.26, 4.55, 8.1], "Ga5": [6.29, 9.72, 11.12], "Ga6": [4.01, 0.73, 1.12], "Ga7": [6.74, 2.55, 2.58], "Ga8": [10.68, 6.8, 5.81], "Ga9": [8.2, 8.57, 4.91], "Ga10": [0.87, 7.82, 10.65], "Ga11": [3.27, 10.95, 4.59], "Ga12": [10.82, 9.31, 8.26], "Ga13": [5.03, 8.96, 6.16], "Ga14": [10.84, 10.17, 5.41], "Ga15": [7.65, 3.0, 7.92], "In16": [9.28, 6.02, 9.02], "In17": [0.11, 2.49, 3.29], "In18": [4.53, 4.32, 8.61], "In19": [1.58, 4.73, 0.12], "In20": [3.79, 6.86, 1.08], "In21": [5.02, 1.25, 7.4], "In22": [2.47, 7.81, 7.76], "In23": [6.45, 4.66, 0.59], "In24": [7.12, 6.26, 6.6], "In25": [5.58, 7.35, 9.18], "In26": [9.94, 1.98, 0.24], "In27": [10.5, 1.49, 8.12], "In28": [7.66, 9.73, 8.04], "In29": [9.11, 10.71, 2.88], "In30": [1.54, -0.77, 1.87], "O31": [0.79, 1.58, 9.8], "O32": [6.65, 2.2, 6.33], "O33": [8.01, 4.81, 7.81], "O34": [10.56, 5.55, 7.14], "O35": [3.7, 5.92, 4.23], "O36": [1.93, 3.27, 3.97], "O37": [2.5, 5.78, 7.56], "O38": [8.74, 2.41, 9.47], "O39": [5.19, 3.3, 3.35], "O40": [0.21, 6.23, 1.0], "O41": [3.24, 0.99, 2.78], "O42": [0.17, 4.73, 9.59], "O43": [0.91, 6.65, 4.17], "O44": [9.47, 10.35, 9.03], "O45": [1.7, 10.01, 4.28], "O46": [2.45, 6.85, 10.43], "O47": [6.78, 5.02, 4.88], "O48": [5.78, 6.3, 1.88], "O49": [5.98, 2.78, 8.81], "O50": [10.55, 3.63, 1.44], "O51": [3.52, 1.16, 5.84], "O52": [9.92, 0.97, 4.46], "O53": [4.34, 8.73, 8.19], "O54": [4.11, 3.74, 6.53], "O55": [4.89, 8.53, 10.82], "O56": [5.25, 6.01, 7.52], "O57": [10.02, 9.07, 4.0], "O58": [6.51, 7.97, 5.59], "O59": [0.98, 3.03, 7.03], "O60": [4.65, 9.75, 4.46], "O61": [8.87, 6.41, 2.65], "O62": [7.66, 8.47, 0.38], "O63": [3.41, 2.37, 0.53], "O64": [7.3, 1.08, 3.52], "O65": [8.87, 6.82, 5.34], "O66": [8.54, 0.46, 0.73], "O67": [9.07, 2.29, 6.86], "O68": [7.85, 4.05, 2.41], "O69": [2.81, 10.54, 0.41], "O70": [7.53, 7.61, 8.38], "O71": [5.66, 10.69, 1.51], "O72": [9.84, 4.11, 4.41], "O73": [6.04, 10.35, 6.89], "O74": [6.3, 2.59, 0.79], "O75": [10.92, 0.94, 1.97], "O76": [0.5, 8.24, 6.59], "O77": [1.64, 9.1, 9.21], "O78": [10.29, 7.79, 9.43], "O79": [2.63, 3.78, 9.35], "O80": [3.59, 0.92, 8.82], "O81": [8.37, 5.52, 10.86], "O82": [0.57, 10.71, 7.01], "O83": [2.87, 4.91, 1.76], "O84": [3.44, 7.96, 5.93], "O85": [5.09, 5.59, 10.27], "O86": [6.61, 10.75, 9.64], "O87": [8.71, 9.92, 6.14], "O88": [10.83, 8.96, 1.07], "O89": [7.55, 9.1, 3.23], "O90": [2.63, 8.15, 2.28], "Zn91": [9.31, 9.74, 10.92], "Zn92": [3.38, 3.04, 2.48], "Zn93": [2.5, 2.79, 5.85], "Zn94": [7.36, 7.53, 2.01], "Zn95": [2.01, 5.19, 3.55], "Zn96": [7.1, 1.61, 10.35], "Zn97": [2.75, 7.88, 4.16], "Zn98": [6.07, 10.35, 3.41], "Zn99": [5.56, 3.35, 5.28], "Zn100": [5.35, 5.39, 3.52], "Zn101": [10.04, 3.86, 6.28], "Zn102": [10.63, 7.55, 2.73], "Zn103": [8.13, 1.13, 5.47], "Zn104": [3.49, 9.87, 9.66], "Zn105": [3.84, 5.79, 6.11], "H106": [10.37, 3.71, 8.06]}}, "gap_in_hse06_ev": 2.61, "gap_in_r2scan_ev": 1.39, "levels": [{"charges": "+1/0", "above_valence_edge_in_hse06_ev": null, "below_conduction_edge_in_hse06_ev": null, "notes_on_hse06": ["Here there is no value, as a carrier is spread over the cell at charge 0."]}, {"charges": "0/−1", "above_valence_edge_in_hse06_ev": null, "below_conduction_edge_in_hse06_ev": null, "notes_on_hse06": ["Here there is no value, as a carrier is spread over the cell at charge 0 and −1."]}], "states_in_hse06": [{"charge": "+1", "unpaired_electrons": 0, "carriers": "on or beside the defect", "lowest_of_the_charges_tried_at_fermi_levels": "throughout the gap", "formation_energy_in_hse06_ev": -3.18, "formation_energy_in_r2scan_ev": -2.18, "correction_included_in_hse06_ev": 0.16, "bonds_of_the_added_H": "O at 0.98 Å", "unpaired_electrons_tried_in_either_method": [0], "starts": {"HSE06": 1, "r²SCAN": 20}, "largest_force_ev_per_angstrom": 0.018, "relaxed_positions_of_atoms_that_moved_over_0.15_angstrom": {"Ga15": [7.54, 3.02, 7.81], "In26": [10.05, 1.85, 0.34], "In27": [10.71, 1.45, 8.02], "O38": [8.66, 2.71, 9.78], "O67": [9.05, 2.21, 7.08], "O72": [9.74, 4.04, 4.5], "O81": [8.39, 5.3, 10.78], "Zn101": [9.92, 3.88, 6.39], "H106": [8.58, 3.64, 10.07]}}, {"charge": "0", "unpaired_electrons": 1, "carriers": "some spread over the cell", "bonds_of_the_added_H": "O at 0.98 Å", "atoms_with_most_spin": [{"atom": "In17", "spin": 0.03, "from_the_added_atom_angstrom": 5.0, "bonds": "O at 2.07, O at 2.13, O at 2.13, O at 2.18, O at 2.23 Å"}], "unpaired_electrons_tried_in_either_method": [1], "starts": {"HSE06": 2, "r²SCAN": 23}, "largest_force_ev_per_angstrom": 0.019, "relaxed_positions_of_atoms_that_moved_over_0.15_angstrom": {"Ga15": [7.54, 3.01, 7.83], "In26": [10.05, 1.86, 0.34], "In27": [10.71, 1.45, 8.02], "O38": [8.64, 2.72, 9.77], "O67": [9.05, 2.2, 7.08], "O72": [9.74, 4.05, 4.51], "O81": [8.38, 5.3, 10.78], "Zn101": [9.9, 3.88, 6.4], "H106": [8.56, 3.65, 10.07]}}, {"charge": "−1", "unpaired_electrons": 0, "carriers": "some spread over the cell", "bonds_of_the_added_H": "O at 0.98 Å", "unpaired_electrons_tried_in_either_method": [0], "starts": {"HSE06": 1, "r²SCAN": 14}, "largest_force_ev_per_angstrom": 0.02, "relaxed_positions_of_atoms_that_moved_over_0.15_angstrom": {"Ga15": [7.53, 3.0, 7.83], "In26": [10.05, 1.87, 0.34], "In27": [10.7, 1.45, 8.03], "O33": [8.11, 4.75, 7.68], "O38": [8.64, 2.73, 9.76], "O67": [9.04, 2.19, 7.08], "O72": [9.75, 4.07, 4.52], "O81": [8.38, 5.31, 10.78], "Zn101": [9.88, 3.89, 6.41], "H106": [8.56, 3.66, 10.06]}}]}